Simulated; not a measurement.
{"reaction": "[MoO(OH)₃(H₂O)] + H₃PO₄ ⇌ [MoO(H₂PO₄)(OH)₂(H₂O)₂]", "what": "Exchange of hydroxide, oxide or water for H₃PO₄, to give Mo(V) with 1 × phosphate, at a net charge of 0", "ligand": {"name": "phosphate", "as_a_neutral_molecule": "H₃PO₄", "SMILES_without_its_movable_protons,_and_with_its_donors_numbered": "[O-:1]P([O-:2])([O-:3])=[O:4]"}, "about": "An equilibrium in water at 25 °C and infinite dilution, of the sort that decides what wet etches, cleans and polishes dissolve and keep in solution. A complex here has one central atom, and is given in its lowest form found, with whatever number of bound waters that has. Ions and ligands are crossed to fill series, so many of these species would really precipitate, polymerise or react further, or form too slowly to be seen, and none of that is considered.", "series": ["Exchange of hydroxide, oxide or water for H₃PO₄, to give M(V) with 1 × phosphate, at a net charge of 0", "Exchange of hydroxide, oxide or water for L, with a charge of 0, to give Mo(V) with 1 × L, at a net charge of 0", "Exchange of hydroxide, oxide or water for H₃PO₄, to give Mo(V) with n × phosphate, at a net charge of 0", "Exchange of hydroxide, oxide or water for H₃PO₄, to give Mo(V) with 1 × phosphate, at a net charge of q"], "method": {"solvent": "There are two models of the water, both inside a continuum. The fuller one gives each solute 12 explicit outer waters, beyond any that are bound to its centre. The other has no outer waters. The continuum has no hydrogen bonds, and hydrates small or highly charged ions too weakly, so without outer waters a reaction that neutralises charge is often too favourable by many powers of ten.", "structures": "The learned potential OrbMol-v2, with a cheap continuum and corrections from DFT, searched the number of bound waters, the donors, the protons' places, the shape and the conformation. The lowest forms were then relaxed in B3LYP-D4 by PySCF, in C-PCM water with SMD's radii, with def2-SVP on H to F, def2-TZVP on heavier atoms (less the main groups' f functions), and diffuse functions on N, chalcogens and halogens. They were ranked by their free energy in ωB97M-V, the main method, less 8 kJ/mol for each bound water, which is our estimate of its gain from outer waters. The lowest was given outer waters, as were any close second and any likely form with one or two more bound waters, which may last only among outer ones. The lowest of those was then taken, by that method and the potential's vibrations, or by DFT's own where those were in doubt. It's used in every method. The model with no outer waters uses the form from which that cluster was begun, which needn't be its own lowest. Except under its clusters, a species is described below as it is with no outer waters.", "outer_waters": "The learned potential searched about 250 arrangements of the outer waters on that form, and B3LYP-D4 relaxed the whole of the likeliest cluster in which the solute keeps its protons and ligands. Its vibrations are from one-sided differences of DFT's forces, less the potential's estimate of their anharmonic error. A solute X has the chemical potential of X(H₂O)₁₂, less that of (H₂O)₁₂ at a twelfth of the liquid's concentration. One minimum so stands for the liquid's many arrangements. Bound waters may come off as it relaxes, which leaves more than 12 outer ones, and those further ones are subtracted at water's own chemical potential. The solute's conformation isn't searched again among the waters, so it may keep an inner hydrogen bond that they would really open. A free ligand, or an ion with only water's ligands, usually has the mean of two or three independent searches. Any CCSD(T) value with outer waters is ωB97M-V's, plus what CCSD(T) changes in the reaction without them, in which each proton is for this counted as H₃O⁺ less H₂O. There is none if a species has another form among the waters.", "free_energies": "All methods share the terms for nuclear motion: a rigid rotor with B3LYP-D4's unscaled harmonic vibrations, from differences of its forces, with Grimme's free-rotor entropy for modes under about 100 cm⁻¹. Small imaginary wavenumbers, which waters' nearly free turns often give, count as real. The terms include the spin's multiplicity and the symmetry number, which for a complex and its clusters is that of its donors on the nearest ideal polyhedron, halved if it's chiral and its ligand isn't. A linear complex has the whole molecule's, if that is larger. Other forms, conformers and orbital degeneracy aren't counted. Solutes are at 1 mol/L, and water is the pure liquid.", "stand_ins": "So it searched again, with a closed-shell element standing in for the centre, for the outer waters of [MoO(OH)₃(H₂O)], and for the outer waters of [MoO(H₂PO₄)(OH)₂(H₂O)₂]. DFT relaxed both results with the real element, and the second was taken if it was clearly lower or a new form.", "energies": "Final energies are single points by PySCF, in the def2-TZVPD basis with density fitting, in SMD's continuum of water at 25 °C, with SMD18's radii for Br and I and at least 2 Å for each metal. Elements past Kr have def2's scalar-relativistic core potentials, and there is no other relativity, no spin–orbit coupling and no counterpoise correction. The second continuum is C-PCM, with 1.2 times the van der Waals radii (1.32 Å for H, and at least 2.4 Å for metals) and no surface tensions. The values in a vacuum are on the same structures. There most ions with two or more negative charges don't bind their last electrons, which only the basis holds in. Open shells are unrestricted. Several fillings of the centre's open shell were tried where its levels lie close.", "water": "With outer waters, a water molecule's chemical potential is the step from (H₂O)₁₂ to (H₂O)₁₃, by the means of about 16 searches of each. Without them, it's that of one molecule in the continuum, at 55.34 mol/L.", "properties": "Charges, spins and Wiberg's bond orders are of ωB97M-V's orbitals in SMD, in intrinsic atomic orbitals that are built on the free atoms' Hartree–Fock orbitals. The frontier levels are that calculation's too, where the lowest empty one is often a diffuse state, and the dipole is about the centre of mass.", "tests": "Of 464 species that were searched again with twice the starts, 13 came out over 14 kJ/mol lower with outer waters, which is 2.5 powers of ten in a constant, and 13 as much higher. The largest fall was 25 kJ/mol. Of 925 searches of outer waters on ions that had several, 1 ended over 25 kJ/mol above their middle one, or the lower of two. Such a stray is left out, but wouldn't be noticed in a complex with a ligand, which nearly always has only one. In 189 reactions with no outer waters, ωB97M-V/def2-QZVPPD was 2.9 kJ/mol from the main method on average (4.2% of their free energies' mean size). In 189 reactions with no outer waters, ωB97M-V by Psi4 was 0.9 kJ/mol from the main method on average (1.3% of their free energies' mean size).", "runs": "The runs below include those on rival forms, whose warnings needn't apply to the forms that are used."}, "results": [{"model": "with 12 outer waters", "equation": "[MoO(OH)₃(H₂O)] + H₃PO₄ ⇌ [MoO(H₂PO₄)(OH)₂(H₂O)₂]", "known_error": "We found too few measured constants of this sort to check it. As a rough guide, this is the check of our binding constants. Against 553 binding constants that were measured, or follow from measured constants, ωB97M-V's values with 12 outer waters were 2.5 powers of ten off on average (50% of their mean size), with a mean error of +1.8.", "scatter": "Independent searches of one solute's outer waters scatter by about 6 kJ/mol, which here is a standard deviation of about 1.4 in the value.", "log₁₀ K of exchange": {"ωB97M-V": 4.5, "PBE0-D3(BJ)": 2.1, "r²SCAN-D4": 1.6}, "agreement": "The 3 methods agree in sign, and span 2.9, or 64% of ωB97M-V's value. They share the structures and the model of the water, whose errors aren't in that spread."}, {"model": "with no outer waters", "equation": "[MoO(OH)₃(H₂O)] + H₃PO₄ ⇌ [MoO(H₂PO₄)(OH)₂(H₂O)₂]", "known_error": "We found too few measured constants of this sort to check it. As a rough guide, this is the check of our binding constants. Against 553 binding constants that were measured, or follow from measured constants, ωB97M-V's values with no outer waters were 9.3 powers of ten off on average (185% of their mean size), with a mean error of +9.3.", "log₁₀ K of exchange": {"ωB97M-V": 5.1, "PBE0-D3(BJ)": 4.8, "r²SCAN-D4": 5.1, "LC-ωPBE-D3(BJ)": 5.5}, "agreement": "The 4 methods agree in sign, and span 0.7, or 14% of ωB97M-V's value. They share the structures and the model of the water, whose errors aren't in that spread.", "in_another_continuum": {"ωB97M-V in C-PCM": 5.5}}], "free_energy's_parts_kJ_per_mol": {"ωB97M-V energy in a vacuum": -68.0, "ωB97M-V SMD solvation": -16.6, "B3LYP-D4 nuclear motion, with spin and symmetry": 55.4, "total with no outer waters": -29.2, "ωB97M-V change to the model with outer waters": 3.4, "total with 12 outer waters": -25.8}, "species": [{"species": "[MoO(OH)₃(H₂O)]", "spin": "doublet", "spins_tried": ["doublet"], "ωB97M-V_⟨S²⟩": 0.755, "coordination_number": 5, "shape": "distorted trigonal bipyramidal", "opposite_each_other": ["H₂O and OH"], "bonds_to_the_centre": [{"donor": "O", "B3LYP-D4_lengths_Å": [1.694], "ωB97M-V_bond_orders": [1.79]}, {"donor": "OH", "B3LYP-D4_lengths_Å": [1.934, 1.94, 1.941], "ωB97M-V_bond_orders": [0.76, 0.72, 0.72]}, {"donor": "H₂O", "B3LYP-D4_lengths_Å": [2.186], "ωB97M-V_bond_orders": [0.29]}], "ωB97M-V_charges_e": {"Mo": 1.84, "OH, on average": -0.47, "O": -0.63, "H₂O": 0.2}, "ωB97M-V_spin_on_the_centre": 0.99, "most_positive_proton": {"on": "O", "ωB97M-V_charge_e": 0.447, "B3LYP-D4_bond_length_Å": 0.973}, "ωB97M-V_levels_eV": {"highest filled": -9.042, "lowest empty": 0.038}, "ωB97M-V_dipole_D": 5.9, "ωB97M-V_SMD_solvation_energy_kJ_per_mol": -112.2, "B3LYP-D4_zero_point_energy_kJ_per_mol": 178.0, "symmetry_number": 1, "searched": {"relaxations by the learned potential": 264, "constitutions ranked by DFT": 15, "forms that DFT began to relax": 6}, "other_forms": [{"form": "[MoO(OH)₃(H₂O)₂]", "spin": "doublet", "shape": "octahedral", "donors": {"O": 1, "OH": 3, "H₂O": 2}, "free_energy_above_it_with_no_outer_waters_kJ_per_mol": {"ωB97M-V": 12.3, "PBE0-D3(BJ)": 17.5, "r²SCAN-D4": 11.6, "LC-ωPBE-D3(BJ)": 15.5}}], "forms_compared_with_outer_waters": {"about": "Each is from its own search, and as DFT left it. Their free energies are by ωB97M-V and the learned potential's vibrations, and are unsure by about 10 kJ/mol. ", "forms": [{"form": "[MoO(OH)₃(H₂O)]", "spin": "doublet", "shape": "trigonal bipyramidal", "donors": {"OH": 3, "O": 1, "H₂O": 1}, "free_energy_kJ_per_mol": 0}, {"form": "[MoO(OH)₃(H₂O)₂]", "spin": "doublet", "shape": "octahedral", "donors": {"O": 1, "OH": 3, "H₂O": 2}, "free_energy_kJ_per_mol": 7}]}, "its_clusters_with_outer_waters": [{"hydrogen_bonds_given_to_the_outer_waters": 5, "hydrogen_bonds_taken_from_them": 6, "ωB97M-V_charge_on_them_e": 0.0, "B3LYP-D4_bonds_to_the_centre_Å": {"O": [1.686], "OH": [1.956, 1.964, 1.967], "H₂O": [2.107]}, "ωB97M-V_chemical_potential_less_that_with_no_outer_waters_kJ_per_mol": -11.5}, {"hydrogen_bonds_given_to_the_outer_waters": 5, "hydrogen_bonds_taken_from_them": 5, "ωB97M-V_charge_on_them_e": 0.06, "B3LYP-D4_bonds_to_the_centre_Å": {"O": [1.688], "OH": [1.952, 1.966, 1.971], "H₂O": [2.087]}, "ωB97M-V_chemical_potential_less_that_with_no_outer_waters_kJ_per_mol": -6.6}]}, {"species": "H₃PO₄", "spin": "singlet", "the_ligands'_movable_protons_are_on": {"phosphoryl O": 3}, "most_positive_proton": {"on": "O", "ωB97M-V_charge_e": 0.447, "B3LYP-D4_bond_length_Å": 0.974}, "ωB97M-V_most_negative_donor's_charge_e": -1.07, "ωB97M-V_levels_eV": {"highest filled": -11.411, "lowest empty": 0.732}, "ωB97M-V_dipole_D": 5.22, "ωB97M-V_SMD_solvation_energy_kJ_per_mol": -77.8, "B3LYP-D4_zero_point_energy_kJ_per_mol": 125.3, "symmetry_number": 1, "searched": {"relaxations by the learned potential": 176, "constitutions ranked by DFT": 1, "forms that DFT began to relax": 5}, "its_clusters_with_outer_waters": [{"hydrogen_bonds_given_to_the_outer_waters": 3, "hydrogen_bonds_taken_from_them": 3, "ωB97M-V_charge_on_them_e": 0.23, "ωB97M-V_chemical_potential_less_that_with_no_outer_waters_kJ_per_mol": -22.8}, {"hydrogen_bonds_given_to_the_outer_waters": 3, "hydrogen_bonds_taken_from_them": 5, "ωB97M-V_charge_on_them_e": 0.2, "ωB97M-V_chemical_potential_less_that_with_no_outer_waters_kJ_per_mol": -31.6}, {"hydrogen_bonds_given_to_the_outer_waters": 3, "hydrogen_bonds_taken_from_them": 4, "ωB97M-V_charge_on_them_e": 0.23, "ωB97M-V_chemical_potential_less_that_with_no_outer_waters_kJ_per_mol": -32.0}]}, {"species": "[MoO(H₂PO₄)(OH)₂(H₂O)₂]", "spin": "doublet", "spins_tried": ["doublet"], "ωB97M-V_⟨S²⟩": 0.756, "coordination_number": 6, "shape": "distorted octahedral", "opposite_each_other": ["H₂O and O", "H₂O and OH", "OH and phosphoryl O of H₂PO₄"], "bonds_to_the_centre": [{"donor": "phosphoryl O of H₂PO₄", "B3LYP-D4_lengths_Å": [2.053], "ωB97M-V_bond_orders": [0.47]}, {"donor": "O", "B3LYP-D4_lengths_Å": [1.681], "ωB97M-V_bond_orders": [1.91]}, {"donor": "OH", "B3LYP-D4_lengths_Å": [1.929, 1.949], "ωB97M-V_bond_orders": [0.77, 0.7]}, {"donor": "H₂O", "B3LYP-D4_lengths_Å": [2.173, 2.424], "ωB97M-V_bond_orders": [0.3, 0.16]}], "ωB97M-V_charges_e": {"Mo": 1.81, "H₂PO₄": -0.73, "H₂O, on average": 0.14, "OH, on average": -0.41, "O": -0.54}, "ωB97M-V_spin_on_the_centre": 0.98, "the_ligands'_movable_protons_are_on": {"phosphoryl O": 2}, "most_positive_proton": {"on": "O", "ωB97M-V_charge_e": 0.449, "B3LYP-D4_bond_length_Å": 0.974}, "ωB97M-V_levels_eV": {"highest filled": -9.204, "lowest empty": -0.253}, "ωB97M-V_dipole_D": 15.94, "ωB97M-V_SMD_solvation_energy_kJ_per_mol": -206.5, "B3LYP-D4_zero_point_energy_kJ_per_mol": 312.1, "symmetry_number": 0.5, "searched": {"relaxations by the learned potential": 220, "constitutions ranked by DFT": 27, "forms that DFT began to relax": 9}, "other_forms": [{"form": "[MoO(H₂PO₄)(OH)₂(H₂O)]", "spin": "doublet", "shape": "square pyramidal", "donors": {"phosphoryl O of H₂PO₄": 1, "OH": 2, "H₂O": 1, "O": 1}, "the_ligands'_movable_protons_are_on": {"phosphoryl O": 2}, "free_energy_above_it_with_no_outer_waters_kJ_per_mol": {"ωB97M-V": 4.4, "PBE0-D3(BJ)": -0.7, "r²SCAN-D4": 4.9, "LC-ωPBE-D3(BJ)": 1.6}}], "B3LYP-D4_harmonic_wavenumbers_cm⁻¹": "53 94 104 133 138 152 169 188 192 213 214 237 249 260 264 292 313 328 330 354 369 393 458 475 486 494 541 571 605 689 701 738 790 817 903 972 1007 1028 1034 1211 1300 1579 1590 2946 3624 3714 3746 3758 3763 3788 3810", "B3LYP-D4_atoms_Å": "Mo 0.000 0.000 0.000; O 1.323 0.153 1.563; P 2.793 0.570 1.768; O 3.444 0.034 2.983; O 3.568 0.224 0.440; O 2.805 2.183 1.744; O 0.575 2.355 -0.032; O 1.564 -0.141 -1.155; O -1.127 0.644 -1.427; O -0.490 -1.592 0.223; O -1.483 0.846 1.345; H 2.628 2.591 2.609; H 1.272 2.610 0.604; H -0.170 2.953 0.134; H 1.480 0.053 -2.103; H 2.933 0.082 -0.335; H -0.761 0.713 -2.324; H -2.146 1.445 0.958; H -1.152 1.277 2.152", "its_clusters_with_outer_waters": [{"hydrogen_bonds_given_to_the_outer_waters": 6, "hydrogen_bonds_taken_from_them": 6, "ωB97M-V_charge_on_them_e": 0.19, "B3LYP-D4_bonds_to_the_centre_Å": {"phosphoryl O of H₂PO₄": [2.056], "O": [1.68], "OH": [1.939, 1.992], "H₂O": [2.09, 2.46]}, "ωB97M-V_chemical_potential_less_that_with_no_outer_waters_kJ_per_mol": -34.4}], "the_first_cluster's_B3LYP-D4_atoms_Å": "Mo 0.000 0.000 0.000; O 1.264 -0.708 1.459; P 2.769 -1.020 1.547; O 3.123 -1.962 2.647; O 3.213 -1.551 0.127; O 3.542 0.361 1.668; O 1.606 1.847 0.251; O 1.398 -0.510 -1.324; O -0.782 1.330 -1.175; O -1.042 -1.310 -0.139; O -0.927 1.011 1.577; H 3.544 0.809 2.580; H 2.376 1.578 0.788; H 1.285 2.705 0.627; H 1.766 0.223 -1.872; H 2.563 -1.191 -0.591; H -0.462 1.414 -2.109; H -1.331 1.892 1.375; H -0.548 1.008 2.530; O -0.057 1.092 3.986; H 0.590 0.399 4.261; H 0.457 1.933 4.005; O 1.973 -0.593 4.906; H 2.595 0.152 4.772; H 2.264 -1.240 4.232; O 2.520 1.797 -2.380; H 2.316 2.030 -1.449; H 3.497 1.646 -2.429; O 5.745 -0.828 -0.891; H 4.894 -1.101 -0.488; H 6.302 -0.571 -0.140; O -1.732 3.281 0.374; H -1.489 2.694 -0.392; H -2.640 3.586 0.228; O 3.484 1.587 3.956; H 4.323 1.977 4.244; H 2.830 2.329 3.895; O 5.399 -1.460 4.159; H 4.597 -1.635 3.616; H 5.114 -0.787 4.794; O 0.171 1.614 -3.743; H -0.100 2.456 -4.137; H 1.092 1.760 -3.423; O 1.460 3.389 3.772; H 1.377 4.111 4.413; H 1.172 3.758 2.901; O 0.653 4.170 1.286; H -0.281 4.048 0.988; H 0.964 4.994 0.880; O 5.194 1.297 -2.544; H 5.735 2.045 -2.251; H 5.423 0.556 -1.927; O 0.486 -2.476 -3.044; H 0.819 -1.769 -2.443; H 1.184 -2.581 -3.706"}], "run_times": ["a search by a learned potential (OrbMol-v2, with a cheap continuum), with single points by B3LYP-D4 in C-PCM water in PySCF, 3 runs (3 to 14 atoms): 18 to 127 s each on 8 vCPUs (AMD EPYC).", "relaxation of the likeliest forms by B3LYP-D4 in C-PCM water, in PySCF (14 atoms): 350 s on 8 vCPUs (AMD EPYC).", "a search by a learned potential (OrbMol-v2, with a cheap continuum), with single points and forces by B3LYP-D4 in C-PCM water in PySCF (14 atoms): 196 s on 8 vCPUs (AMD EPYC).", "relaxation of the likeliest forms by B3LYP-D4 in C-PCM water, in PySCF, 2 runs (3 to 8 atoms): 17 to 136 s each on 4 vCPUs (AMD EPYC).", "vibrations by B3LYP-D4 in C-PCM water, in PySCF, 3 runs (3 to 11 atoms): 5 to 342 s each on 4 vCPUs (AMD EPYC).", "def2-TZVPD single points in PySCF, in four functionals in SMD water, and in ωB97M-V also in C-PCM and a vacuum, 13 runs (3 to 19 atoms): 11 to 1,178 s each on 4 vCPUs (AMD EPYC, Intel Xeon).", "vibrations by B3LYP-D4 in C-PCM water, in PySCF, 3 runs (14 to 19 atoms): 214 to 777 s each on 16 vCPUs (AMD EPYC, Intel Xeon).", "a search of outer waters by a learned potential (OrbMol-v2, with a cheap continuum), 8 runs (44 to 55 atoms): 547 to 1,144 s each on 32 vCPUs (AMD EPYC, Intel Xeon).", "relaxation with outer waters by B3LYP-D4 in C-PCM water, in PySCF, 11 runs (44 to 50 atoms): 554 to 1,419 s each on 16 vCPUs (AMD EPYC, Intel Xeon).", "a search of outer waters by a learned potential (OrbMol-v2, with a cheap continuum), with a closed-shell stand-in for the centre, 5 runs (47 to 55 atoms): 567 to 1,367 s each on 32 vCPUs (AMD EPYC, Intel Xeon).", "def2-TZVPD single points in PySCF, in three functionals in SMD water, 7 runs (44 to 50 atoms): 518 to 1,502 s each on 16 vCPUs (AMD EPYC, Intel Xeon).", "vibrations with outer waters by B3LYP-D4 in C-PCM water, in PySCF, 11 runs (44 to 55 atoms): 1,465 to 3,056 s each on 32 vCPUs (AMD EPYC, Intel Xeon).", "a search by a learned potential (OrbMol-v2, with a cheap continuum), with single points and forces by B3LYP-D4 in C-PCM water in PySCF (19 atoms): 743 s on 16 vCPUs (AMD EPYC).", "relaxation of the likeliest forms by B3LYP-D4 in C-PCM water, in PySCF (19 atoms): 1,217 s on 16 vCPUs (Intel Xeon).", "relaxation with outer waters by B3LYP-D4 in C-PCM water, in PySCF, 2 runs (55 atoms): 1,423 to 1,673 s each on 32 vCPUs (AMD EPYC).", "def2-TZVPD single points in PySCF, in three functionals in SMD water (55 atoms): 1,522 s on 32 vCPUs (Intel Xeon)."]}